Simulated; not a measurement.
{"formula": "Tl2Te3O7", "space_group": "P-1", "property": "band gap", "method": {"name": "HSE06, without phonons or spin–orbit coupling, but for the values that name the coupling", "program": "dft", "known_error": "In our tests on 150 semiconductors to which it gave 1 to 4 eV, HSE06 missed the measured gap by 0.3 eV on average, and was up to about 1 eV too narrow in ionic ones."}, "notes": ["HSE06's band edges were sought on its k-mesh, at points where the ground state's bands lie at or near their edges, and where its own levels pointed to a narrower gap. So a place that symmetry doesn't fix is usually taken from those bands, and is only rough.", "The change that spin–orbit coupling makes to the gap is from HSE06 made self-consistent with it.", "In our tests on 16 gaps under 4 eV, HSE06 with the coupling was 0.2 eV narrower than measured on average, and it can be 1 eV narrower in an ionic crystal.", "Coordinates of k are in the reciprocal axes of the conventional cell."], "structure": {"cell": {"a": 6.881, "b": 7.507, "c": 10.036, "alpha": 92.34, "beta": 108.75, "gamma": 113.09}, "sites": [["Tl", "2i", 0.1132, 0.3522, 0.1719], ["Tl", "2i", 0.2964, 0.5448, 0.5661], ["Te", "2i", 0.1309, 0.8529, 0.232], ["Te", "2i", 0.264, 0.0134, 0.6638], ["Te", "2i", 0.4882, 0.7104, 0.9843], ["O", "2i", 0.0517, 0.9691, 0.3669], ["O", "2i", 0.1081, 0.7431, 0.6294], ["O", "2i", 0.1544, 0.647, 0.32], ["O", "2i", 0.2354, 0.6543, 0.032], ["O", "2i", 0.3242, 0.0334, 0.8673], ["O", "2i", 0.349, 0.4009, 0.8782], ["O", "2i", 0.4428, 0.0379, 0.3097]], "relaxed_in": "r²SCAN", "starting_structure": "a calculated one from the Materials Project"}, "values": {"band_gap_eV": 3.66, "gap_type": "indirect", "valence_top_at": "near k = (−0.64, 0.3, 0.16)", "conduction_bottom_at": "zone-boundary point k = (0.5, 0, 0)", "least_direct_gap_eV": 3.77, "least_direct_gap_at": "zone-boundary point k = (0.5, 0, 0)", "band_gap_with_spin_orbit_eV": 3.57, "least_direct_gap_with_spin_orbit_eV": 3.68}, "ground_state": {"method": "r²SCAN", "program": "dft", "energy_above_hull_meV_per_atom": 0, "band_gap_eV": 3.09, "band_gap_with_spin_orbit_eV": 3.0, "magnetic_order": "none"}, "notes_on_the_results": {"notes": ["At their nearest, the two edges' k-points lie 0.27 Å⁻¹ apart."]}, "run_times": {"this_property": ["HSE06 single point with band energies, 2 runs (24 atoms, 12 k-points): 41 s (bands at 2 k-points) and 68 s (bands at 7 k-points) on 16 vCPUs (AMD EPYC).", "HSE06+SOC single point with band energies (24 atoms, 12 k-points, bands at 2 k-points): 2.9 min on 32 vCPUs (AMD EPYC).", "Together these used 2.0 vCPU-hours."]}}